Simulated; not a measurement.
{"formula": "Ag3Zn8Ga2", "space_group": "R-3m", "property": "Bader charges", "method": {"name": "r²SCAN, with Bader's analysis of the density", "program": "our DFT code", "known_error": "In our tests on over 100 crystals, our DFT code's and VASP's mean charges of an element differed by 0.01 e in the median, and by about 0.3 e at most, in perchlorates, where our DFT code's match a calculation with all the electrons."}, "notes": ["Sites are numbered by element in the order of the structure's list, and are given only where an element's atoms differ by 0.05 e or more.", "A Bader charge is not an oxidation state: in a salt it's usually smaller, and in an alloy it also counts how the atoms share the space.", "Our own script averages the atoms' charges, and gives any maximum of the density on a bond between two like atoms of a non-metal or metalloid to those atoms.", "Electrons between the atoms, as in an electride, count as an atom's unless the density has a maximum there."], "structure": {"cell": {"a": 5.049, "c": 28.525}, "sites": [["Ag", "3a", 0, 0, 0], ["Ag", "6c", 0, 0, 0.1825], ["Zn", "6c", 0, 0, 0.2732], ["Zn", "18h", 0.1658, 0.8342, 0.1015], ["Ga", "6c", 0, 0, 0.3575]], "relaxed_in": "r²SCAN", "starting_structure": "a calculated one from the Alexandria database"}, "values": {"mean_charges_e": {"Ag": -0.16, "Zn": 0.06, "Ga": 0.0}, "charges_of_unlike_sites_e": {"Ag1": -0.07, "Ag2": -0.2, "Zn1": 0.12, "Zn2": 0.04}, "mean_basin_volumes_Å3": {"Ag": 19.2, "Zn": 14.7, "Ga": 17.4}}, "ground_state": {"method": "r²SCAN", "program": "our DFT code", "energy_above_hull_meV_per_atom": 105, "magnetic_order": "none"}, "run_times": {"this_property": ["Our DFT code, r²SCAN single point with Bader charges (13 atoms, 400 k-points): 38 s on 4 vCPUs (Intel Xeon)."]}}